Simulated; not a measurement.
{"formula": "P2Se5", "space_group": "P2_1/c", "property": "an insulator's gap by GW with its levels iterated, and r²SCAN's screening held", "method": {"name": "evGW₀, starting from the crystal as relaxed in r²SCAN+rVV10", "program": "VASP 6.6.1; our DFT code", "as_run": ["evGW₀, by VASP on top of our DFT code's G₀W₀, on the structure that r²SCAN+rVV10 relaxed in our DFT code, without spin–orbit coupling or phonons. The levels in G are iterated, while the orbitals and the screening stay r²SCAN's."], "by_quantity": ["band gap, least direct gap: evGW₀"], "in_general": "The quasiparticle levels are put back into the Green's function until they reproduce themselves, while the orbitals and the screening stay r²SCAN's. That suits s and p semiconductors, and fails where r²SCAN's bands are poor. Spin–orbit coupling and phonons are left out. On nine simple solids it missed measured gaps, with phonons' effect removed, by 0.1 eV on average and 0.4 at worst. Our DFT code calculates the first step and VASP the further cycles. Our own scripts extrapolate the first step in plane waves and k-points, add the cycles' change, and interpolate onto denser bands."}, "notes": ["evGW₀, by VASP on top of our DFT code's G₀W₀, on the structure that r²SCAN+rVV10 relaxed in our DFT code, without spin–orbit coupling or phonons. The levels in G are iterated, while the orbitals and the screening stay r²SCAN's.", "Convergence: the first step is our DFT code's, extrapolated in its k-mesh and basis, with a remainder that is fitted to higher cutoffs in small cells. What the cycles add to it is VASP's, on 3 k-points with the screening cut off at 100 eV. The numerical error is about ±0.13 eV, its largest part from interpolating between the mesh's k-points."], "structure": {"cell": {"a": 6.954, "b": 20.427, "c": 5.768, "beta": 113.88}, "sites": [["P", "4e", 0.2228, 0.0475, 0.2989], ["P", "4e", 0.2289, 0.1661, 0.7131], ["Se", "4e", 0.0563, 0.692, 0.1417], ["Se", "4e", 0.0667, 0.6058, 0.432], ["Se", "4e", 0.2303, 0.055, 0.693], ["Se", "4e", 0.4906, 0.6916, 0.872], ["Se", "4e", 0.4885, 0.6053, 0.157]], "relaxed_in": "r²SCAN+rVV10", "starting_structure": "a measured one from the Crystallography Open Database"}, "values": {"band_gap_by_evGW₀_in_eV": 2.49, "least_direct_gap_by_evGW₀_in_eV": 2.49}, "notes_on_the_results": {"notes": ["Band gap by evGW₀: 2.49 eV, direct, at a point near k = (0, 0, 0.45). Here k is in the reciprocal axes of the conventional cell.", "Between the two edge states r²SCAN gives a gap of 1.37 eV, one step of GW from it gives 2.32 and evGW₀ gives 2.49.", "One step keeps only the share Z of the correction, 0.75 at the top and 0.76 at the bottom, and iterating the levels restores part of the rest."], "on_the_method": {"caveats": ["The numerical error is about ±0.13 eV, its largest part from interpolating between the mesh's k-points."], "uncertainty_of_the_calculation": {"band gap": "0.13 eV"}}}, "run_times": {"this_calculation": ["Our DFT code, G₀W₀@r²SCAN quasiparticle energies with their ground state, 2 runs (28 atoms): 25 s (2 k-points, 2,010 bands, 105 eV screening cutoff) and 55 s (4 k-points, 1,881 bands, 100 eV screening cutoff) on 16 vCPUs.", "Our DFT code, G₀W₀@r²SCAN quasiparticle energies with their ground state, 3 runs (28 atoms): from 1.8 min (10 k-points, 1,881 bands, 100 eV screening cutoff) to 6.4 min (2 k-points, 7,312 bands, 260 eV screening cutoff) on 60 vCPUs (AMD EPYC), summing to 10 min.", "Our DFT code, G₀W₀@r²SCAN quasiparticle energies with their ground state (28 atoms, 2 k-points, 1,881 bands, 100 eV screening cutoff): 77 s on 4 vCPUs (Intel Xeon).", "Our DFT code, r²SCAN+rVV10 single point with band energies (28 atoms, 16 k-points, bands at 4 k-points): 38 s on 4 vCPUs (Intel Xeon 6975P-C).", "Our DFT code, r²SCAN+rVV10 single point with band energies (28 atoms, 16 k-points, bands at 1 k-point): 18 s on 16 vCPUs (Intel Xeon)."]}}